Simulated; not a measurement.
{"formula": "SbAsP2", "space_group": "Cm", "property": "electronic permittivity and Born charges", "method": {"name": "HSE06 perturbation theory, with the ions held, on the structure from r²SCAN+rVV10", "program": "dft", "known_error": "In our tests of HSE06 on 19 crystals without moments, the electronic permittivity was typically 2% from the measured one, and at worst 35% too low."}, "notes": ["The structure's stability wasn't tested in HSE06.", "The values leave out spin–orbit coupling."], "caution": "Some of these results are doubtful; see the notes after them.", "values": {"electronic_permittivity": null, "refractive_index": null, "principal_refractive_indices": null, "birefringence": null, "reflectance_below_the_gap": null, "electronic_polarisability_Å3_per_formula_unit": null, "electronic_permittivity_tensor": null, "born_charges_e": null}, "structure": {"cell": {"a": 11.224, "b": 3.666, "c": 4.533, "beta": 91.51}, "sites": [["Sb", "2a", 0, 0, 0], ["As", "2a", 0.2317, 0, 0.1912], ["P", "2a", 0.5307, 0, 0.6198], ["P", "2a", 0.7229, 0, 0.5332]], "relaxed_in": "r²SCAN+rVV10", "starting_structure": "a calculated one from the Alexandria database"}, "ground_state": {"method": "r²SCAN+rVV10", "program": "dft", "energy_above_hull_meV_per_atom": 69, "magnetic_order": "none"}, "notes_on_the_results": {"notes": ["The field's first k-mesh was too coarse, so HSE06's response is from a finer one.", "The numbers that follow are only as calculated, and are too unsure to count as results. The response to a field didn't converge with the k-points of our usual mesh, nor with those of a finer one.", "Electronic permittivity ε∞, with the ions held: 16.64 along b, and from 13.35 to 16.26 in the plane of a and c, with a mean of 15.41. Well below the gap and above the vibrations, the mean gives a refractive index of 3.926, and the birefringence is 0.425. Light that passes straight through the layers has indices of 4.031 and 4.079, which differ by 0.048.", "Born charges in e, as means over directions: Sb +1.52 (principal values +0.95, +1.70 and +1.92), As −0.19 (principal values −0.48, −0.08 and 0.00), P1 −1.09 (principal values −1.35, −1.34 and −0.58), P2 −0.25 (principal values −0.49, −0.38 and +0.13).", "Where the gap without exact exchange is narrow or closed, as it is here, HSE06's electronic permittivity can be far off.", "The remaining notes are on the crystal's structure and ground state.", "In r²SCAN+rVV10, a gap as narrow as this crystal's is often half the real one, or less."]}, "run_times": {"this_property": ["HSE06 single point (4 atoms, 80 k-points): 10 s on 16 vCPUs (Intel Xeon).", "HSE06 DFPT permittivity and Born charges with their ground state (4 atoms, 80 k-points): 7.3 min on 16 vCPUs (Intel Xeon).", "HSE06 DFPT permittivity and Born charges with their ground state (4 atoms, 384 k-points): 89 min on 32 vCPUs (Intel Xeon).", "Together these used 49 vCPU-hours."]}}